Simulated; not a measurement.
{"formula": "Sc9MgZr2", "space_group": "P4/mmm", "property": "plasma frequency and Fermi velocity", "method": {"name": "r²SCAN", "program": "The DFT code and BoltzTraP2 26.3.1", "known_error": "In our tests on 28 metals, its plasma frequencies missed the measured ones by 13% in the median and were mostly too high, most of all in the magnets Fe and FeSn, at 1.7 and 2.6 times the measured."}, "notes": ["BoltzTraP2 interpolated the bands from 480 irreducible k-points. The sums over the Fermi surface are at 300 K, without spin–orbit coupling. The plasma frequency is Drude's, unscreened. All electrons are taken to have one mean free path λ, which isn't calculated. Correlations that make electrons heavier are left out.", "These are the figures of the magnetic order that is given, and can change much with that order.", "The remaining notes are on the crystal's structure and ground state.", "r²SCAN can give a metal moments that are too large, or that the real one lacks, and can choose the wrong order."], "caution": "The crystal's structure or ground state is in some doubt; see the notes after the results.", "structure": {"cell": {"a": 4.647, "c": 13.584}, "sites": [["Sc", "1a", 0, 0, 0], ["Sc", "2e", 0, 0.5, 0.5], ["Sc", "2g", 0, 0, 0.3321], ["Sc", "4i", 0, 0.5, 0.1708], ["Mg", "1c", 0.5, 0.5, 0], ["Zr", "2h", 0.5, 0.5, 0.3341]], "relaxed_in": "r²SCAN", "starting_structure": "a calculated one from the Alexandria database"}, "values": {"plasma_frequency_eV": 1.95, "rms_fermi_velocity_1e5_m_per_s": 1.79, "resistivity_times_mean_free_path_1e-16_ohm_m2": 25.5, "lowest_plasma_frequency_eV": 1.62, "highest_plasma_frequency_eV": 2.1, "resistivity_times_mean_free_path_along_best_axis_1e-16_ohm_m2": 22.9, "resistivity_times_mean_free_path_along_worst_axis_1e-16_ohm_m2": 32.7, "spin_polarisation_of_current_percent": -2}, "ground_state": {"method": "r²SCAN", "program": "dft", "energy_above_hull_meV_per_atom": 66, "magnetic_order": "ferrimagnetic", "kind_of_order_is_decided_in_this_method": false}, "notes_on_the_results": {"notes": ["The plasma frequency is 2.10 eV in the ab plane and 1.62 along c, with a root mean square of 1.95.", "The resistivity times λ is 22.9 × 10⁻¹⁶ Ω m² in the ab plane and 32.7 along c, with a harmonic mean of 25.5.", "The mean plasma frequency is 1.37 eV for the majority spin and 1.39 eV for the minority spin, which add in squares. In these sums the two spins have 0.73 and 0.38 states per eV and atom, with root-mean-square velocities of 1.55 and 2.18 × 10⁵ m/s. With one relaxation time, the current's spin polarisation is 2%, in favour of the minority spin.", "The remaining notes are on the crystal's structure and ground state.", "The magnetic order is undecided, since the lowest states are too close to rank with confidence."]}, "run_times": {"this_property": ["r²SCAN single point with band energies, 7 runs (12 atoms, 384 k-points, spin-polarised): from 34 s (bands at 40 k-points) to 63 s (bands at 320 k-points) on 16 vCPUs (AMD EPYC), summing to 5.8 min.", "BoltzTraP2, band interpolation and Boltzmann transport, 4 runs (12 atoms, 24 bands): from 4 s (40 irreducible k-points) to 8 s (480 irreducible k-points) on 4 vCPUs (AMD EPYC), summing to 21 s.", "Together these used 93 vCPU-minutes."]}}